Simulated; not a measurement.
{"formula": "BaGaAlS4", "space_group": "P4/nbm", "property": "infrared spectrum", "method": {"name": "r²SCAN+rVV10, from the harmonic vibrations at Γ and the Born charges, with the response to a field in r²SCAN", "program": "dft", "known_error": "In our tests of r²SCAN on 200 measured infrared and Raman lines of 41 crystals, half of the frequencies were within 1.6% and nine in ten within 7%, soft ones worst, but no intensity was compared with a measurement."}, "notes": ["By symmetry, the optical modes are 2A1g + B1g + 4B2g + 6Eg, seen in Raman spectra alone; 4A2u + 5Eu, seen in infrared spectra alone; and A1u + 2A2g + 2B1u + B2u, seen in neither.", "Only a few kinds of bond are examined in naming a mode's motion, so it may also stretch others.", "The lines are at their harmonic, transverse frequencies. Stability away from Γ wasn't calculated. Intensities are areas, averaged over directions and for a mole of the formula as it's written. A relative one has the largest as 100, and is null where symmetry forbids the line. Brackets give the direction of the field that is absorbed. Only the main shares of the kinetic energy are given.", "The remaining notes are on the crystal's structure and ground state.", "The gap in r²SCAN+rVV10 is typically 20 to 30% too narrow, by our tests."], "caution": "Some of these results are doubtful; see the notes after them.", "values": {"infrared_active_lines": 9, "strongest_line_cm-1": 332, "its_intensity_km_per_mol": 750, "total_intensity_km_per_mol": 2333, "highest_polar_longitudinal_frequency_cm-1": 501, "lines": [{"frequency_cm-1": 37, "symmetry": "A2g", "relative_intensity": null, "raman_active": false, "kinetic_energy": "Ba 89%"}, {"frequency_cm-1": 60, "symmetry": "Eg", "relative_intensity": null, "raman_active": true, "kinetic_energy": "Ba 41%, Ga 31%, S 23%"}, {"frequency_cm-1": 80, "symmetry": "A2u (∥ c)", "relative_intensity": 4, "raman_active": false, "kinetic_energy": "Ba 61%, S 22%"}, {"frequency_cm-1": 88, "symmetry": "B2g", "relative_intensity": null, "raman_active": true, "kinetic_energy": "S 50%, Ga 34%, Al 16%"}, {"frequency_cm-1": 105, "symmetry": "Eu (⊥ c)", "relative_intensity": 11, "raman_active": false, "kinetic_energy": "Ba 47%, Ga 39%"}, {"frequency_cm-1": 116, "symmetry": "Eg", "relative_intensity": null, "raman_active": true, "kinetic_energy": "Ba 58%, Ga 25%, S 16%"}, {"frequency_cm-1": 128, "symmetry": "B2u", "relative_intensity": null, "raman_active": false, "kinetic_energy": "S 100%"}, {"frequency_cm-1": 145, "symmetry": "A2g", "relative_intensity": null, "raman_active": false, "kinetic_energy": "S 89%"}, {"frequency_cm-1": 145, "symmetry": "Eu (⊥ c)", "relative_intensity": 11, "raman_active": false, "kinetic_energy": "S 46%, Al 26%"}, {"frequency_cm-1": 151, "symmetry": "Eg", "relative_intensity": null, "raman_active": true, "kinetic_energy": "S 48%, Al 31%, Ga 20%"}, {"frequency_cm-1": 179, "symmetry": "B1g", "relative_intensity": null, "raman_active": true, "kinetic_energy": "S 100%"}, {"frequency_cm-1": 200, "symmetry": "Eg", "relative_intensity": null, "raman_active": true, "kinetic_energy": "S 95%"}, {"frequency_cm-1": 200, "symmetry": "A1u", "relative_intensity": null, "raman_active": false, "kinetic_energy": "S 100%"}, {"frequency_cm-1": 207, "symmetry": "Eu (⊥ c)", "relative_intensity": 23, "raman_active": false, "kinetic_energy": "S 91%"}, {"frequency_cm-1": 241, "symmetry": "B2g", "relative_intensity": null, "raman_active": true, "kinetic_energy": "S 47%, Ga 42%"}, {"frequency_cm-1": 245, "symmetry": "A2u (∥ c)", "relative_intensity": 15, "raman_active": false, "kinetic_energy": "S 47%, Ga 46%"}, {"frequency_cm-1": 302, "symmetry": "Eu (⊥ c)", "relative_intensity": 28, "raman_active": false, "kinetic_energy": "S 74%, Ga 22%", "motion": "stretches Ga–S"}, {"frequency_cm-1": 307, "symmetry": "B1u", "relative_intensity": null, "raman_active": false, "kinetic_energy": "S 100%"}, {"frequency_cm-1": 319, "symmetry": "Eg", "relative_intensity": null, "raman_active": true, "kinetic_energy": "S 77%, Ga 19%", "motion": "stretches Ga–S"}, {"frequency_cm-1": 320, "symmetry": "A1g", "relative_intensity": null, "raman_active": true, "kinetic_energy": "S 100%"}, {"frequency_cm-1": 332, "symmetry": "A2u (∥ c)", "relative_intensity": 100, "raman_active": false, "kinetic_energy": "S 67%, Ga 20%", "motion": "stretches Ga–S"}, {"frequency_cm-1": 347, "symmetry": "B2g", "relative_intensity": null, "raman_active": true, "kinetic_energy": "S 68%, Ga 18%", "motion": "stretches Ga–S"}, {"frequency_cm-1": 358, "symmetry": "B1u", "relative_intensity": null, "raman_active": false, "kinetic_energy": "S 100%"}, {"frequency_cm-1": 361, "symmetry": "A1g", "relative_intensity": null, "raman_active": true, "kinetic_energy": "S 100%"}, {"frequency_cm-1": 431, "symmetry": "Eu (⊥ c)", "relative_intensity": 89, "raman_active": false, "kinetic_energy": "Al 58%, S 39%", "motion": "stretches Al–S"}, {"frequency_cm-1": 456, "symmetry": "Eg", "relative_intensity": null, "raman_active": true, "kinetic_energy": "Al 54%, S 41%", "motion": "stretches Al–S"}, {"frequency_cm-1": 477, "symmetry": "B2g", "relative_intensity": null, "raman_active": true, "kinetic_energy": "Al 60%, S 35%", "motion": "stretches Al–S"}, {"frequency_cm-1": 480, "symmetry": "A2u (∥ c)", "relative_intensity": 29, "raman_active": false, "kinetic_energy": "Al 65%, S 29%", "motion": "stretches Al–S"}]}, "structure": {"origin_choice": 2, "cell": {"a": 7.745, "c": 5.927}, "sites": [["Ba", "2a", 0.25, 0.25, 0], ["Ga", "2d", 0.75, 0.25, 0.5], ["Al", "2c", 0.75, 0.25, 0], ["S", "8m", 0.0925, 0.9075, 0.2464]], "relaxed_in": "r²SCAN+rVV10", "starting_structure": "a calculated one, made by putting other elements into a structure from the Materials Project or the Crystallography Open Database and relaxing it with the learned potential PET-OMat"}, "ground_state": {"method": "r²SCAN+rVV10", "program": "dft", "energy_above_hull_meV_per_atom": 12, "magnetic_order": "none"}, "notes_on_the_results": {"notes": ["The second strongest line, at 431 cm⁻¹, is 89% as strong as the strongest, so a small error could make them change places.", "The Born charges, as means over directions and each element's atoms, are 2.64 for Ba, 2.61 for Ga, 2.18 for Al and −1.86 for S. A line's dipole needn't follow from the mean Born charges, since their principal values run from 1.94 to 2.99 for Ba, from 2.00 to 3.84 for Ga, from 1.82 to 2.89 for Al and from −2.40 to −1.42 for S."]}, "run_times": {"this_property": ["r²SCAN+rVV10 finite-difference Γ-point phonons with their ground state (14 atoms, 36 k-points): 35 s on 16 vCPUs (AMD EPYC).", "r²SCAN DFPT permittivity and Born charges with their ground state (14 atoms, 36 k-points, further k-points of its own for the field's response): 13 s on 16 vCPUs (AMD EPYC).", "Together these used 13 vCPU-minutes."]}}